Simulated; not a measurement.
{"formula": "AgCN4H4", "space_group": "P-1", "property": "electronic permittivity and Born charges", "method": {"name": "HSE06 perturbation theory, with the ions held, on the structure from r²SCAN+rVV10", "program": "dft", "known_error": "In our tests of HSE06 on 19 crystals without moments, the electronic permittivity was typically 2% from the measured one, and at worst 35% too low, but no tested crystal was molecular or hydrogen-bonded."}, "notes": ["The indices and the reflectance, at normal incidence, hold well below the gap and above the vibrations, and the polarisability is by Clausius and Mossotti's relation. A single permittivity is a mean over directions, and the single index and the reflectance follow from the mean electronic permittivity. The principal indices are listed lowest first, and the birefringence is their spread.", "Tensors have x along a and y in the plane of a and b, and a Born tensor is that of the atom at its site's listed position, with a row for each direction of the field. An element's sites are numbered in the structure's order.", "The structure's stability wasn't tested in HSE06.", "The remaining notes are on the crystal's structure and ground state.", "r²SCAN makes azides too stable beside N₂. So an azide can seem stable though the real one would release energy by giving off N₂.", "The gap in r²SCAN+rVV10 is typically 20 to 30% too narrow, by our tests."], "caution": "The crystal's structure or ground state is in some doubt; see the notes after the results.", "values": {"electronic_permittivity": 3.37, "refractive_index": 1.84, "principal_refractive_indices": [1.675, 1.688, 2.112], "birefringence": 0.436, "reflectance_below_the_gap": 0.087, "electronic_polarisability_Å3_per_formula_unit": 9.84, "electronic_permittivity_tensor": [[4.2, -0.07, -0.58], [-0.07, 2.81, 0.03], [-0.58, 0.03, 3.1]], "born_charges_e": [{"site": "Ag", "mean": 1.24, "tensor": [[1.51, -0.05, -0.07], [0.04, 1.11, 0.02], [-0.16, 0.01, 1.1]]}, {"site": "C", "mean": 0.31, "tensor": [[0.28, 0.07, -0.33], [0.16, 0.23, -0.12], [-0.19, 0.06, 0.43]]}, {"site": "N1", "mean": -0.84, "tensor": [[-0.93, 0.08, 0.19], [0, -0.82, 0.09], [0.23, 0.07, -0.76]]}, {"site": "N2", "mean": -1.57, "tensor": [[-2.94, 0.24, 1.26], [0.29, -0.6, -0.21], [0.87, -0.15, -1.18]]}, {"site": "N3", "mean": -1.42, "tensor": [[-2.89, 0.34, 1.05], [0.21, -0.46, -0.01], [1.08, -0.1, -0.92]]}, {"site": "N4", "mean": 1.57, "tensor": [[4.13, -0.41, -2.3], [-0.34, -0.12, 0.18], [-1.87, 0.15, 0.71]]}, {"site": "H1", "mean": 0.43, "tensor": [[0.62, -0.16, -0.01], [-0.23, 0.46, 0.03], [-0.04, 0.07, 0.22]]}, {"site": "H2", "mean": 0.29, "tensor": [[0.22, 0.03, 0.13], [0, 0.31, -0.03], [0.02, -0.14, 0.33]]}, {"site": "H3", "mean": 0.05, "tensor": [[0.01, -0.05, -0.05], [-0.01, 0.1, 0], [-0.04, -0.04, 0.05]]}, {"site": "H4", "mean": -0.06, "tensor": [[0, -0.1, 0.13], [-0.13, -0.2, 0.07], [0.1, 0.08, 0.03]]}]}, "structure": {"cell": {"a": 5.626, "b": 5.937, "c": 6.31, "alpha": 67.57, "beta": 73.72, "gamma": 86.89}, "sites": [["Ag", "2i", 0.0712, 0.0669, 0.2413], ["C", "2i", 0.3853, 0.5728, -0.0003], ["N", "2i", 0.1774, 0.4392, 0.2069], ["N", "2i", 0.2057, 0.1759, 0.7732], ["N", "2i", 0.3639, 0.788, 0.4105], ["N", "2i", 0.4222, 0.1913, 0.679], ["H", "2i", 0.0248, 0.5406, 0.2036], ["H", "2i", 0.2163, 0.4263, 0.3593], ["H", "2i", 0.3322, 0.6063, 0.8366], ["H", "2i", 0.4268, 0.7516, -0.0008]], "relaxed_in": "r²SCAN+rVV10", "starting_structure": "a measured one from the Crystallography Open Database"}, "ground_state": {"method": "r²SCAN+rVV10", "program": "dft", "energy_above_hull_meV_per_atom": 302, "magnetic_order": "none"}, "notes_on_the_results": {"notes": ["The remaining notes are on the crystal's structure and ground state.", "Its volume ends 10% smaller than in the measured structure from which it began."]}, "run_times": {"this_property": ["HSE06 single point (20 atoms, 18 k-points): 10 s on 16 vCPUs (AMD EPYC).", "HSE06 DFPT permittivity and Born charges with their ground state (20 atoms, 18 k-points, further k-points of its own for the field's response): 42 s on 16 vCPUs (AMD EPYC).", "Together these used 14 vCPU-minutes."]}}